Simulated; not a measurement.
{"formula": "CuCd(SeO3)2", "space_group": "P2_1/c", "property": "relaxed structure and ground state", "method": {"name": "B3LYP", "program": "dft", "in_general": "The crystal is relaxed with density functional theory in a plane-wave PAW code, using B3LYP, a hybrid functional that was fitted to molecules, with a fifth of exact exchange, with spin. DFT starts from a learned potential's guess (PET-MAD or PET-OMat) where that lies near the starting structure, and from the starting structure too where the guess goes far. A few collinear magnetic orders are tried wherever a moment survives, and the relaxation keeps the starting symmetry unless such an order lowers it. All this is at 0 K, for perfectly ordered crystals, without zero-point energy, spin–orbit coupling, a Hubbard U or long-range dispersion forces. Here r²SCAN relaxes each crystal first and searches its magnetic orders. B3LYP then relaxes it again on a coarser k-mesh, and its energy is corrected to the usual mesh by the change that r²SCAN shows between the two. In HSE06, where we tested it, that leaves an error of about 2 meV per atom in an insulator, and up to 20 in a metal. Where both functionals give a crystal no moments and a gap of over 0.15 eV, and r²SCAN shows that the coarser mesh displaces its structure, that is corrected in the same way."}, "structure": {"cell": {"a": 7.357, "b": 11.907, "c": 7.481, "beta": 96.29}, "sites": [["Cu", "4e", 0.1907, 0.1014, 0.4858], ["Cd", "4e", 0.2473, 0.0264, 0.0089], ["Se", "4e", 0.053, 0.7113, 0.7221], ["Se", "4e", 0.4361, 0.5974, 0.1931], ["O", "4e", 0.0324, 0.6383, 0.9139], ["O", "4e", 0.0295, 0.6075, 0.5609], ["O", "4e", 0.1545, 0.2243, 0.3132], ["O", "4e", 0.2866, 0.0138, 0.6978], ["O", "4e", 0.3586, 0.0308, 0.329], ["O", "4e", 0.4683, 0.6167, 0.419]], "relaxed_in": "B3LYP", "starting_structure": "a measured one from the Crystallography Open Database", "before_relaxation": {"space_group": "P2_1/c", "cell": {"a": 7.515, "b": 10.394, "c": 7.257, "beta": 94.4}, "sites": [["Cu", "4e", 0.1835, 0.0819, 0.4769], ["Cd", "4e", 0.2396, 0.0497, 0.0134], ["Se", "4e", 0.0676, 0.7201, 0.7462], ["Se", "4e", 0.4468, 0.6071, 0.1975], ["O", "4e", 0.0433, 0.6198, 0.9278], ["O", "4e", 0.0477, 0.6139, 0.5687], ["O", "4e", 0.139, 0.2109, 0.2787], ["O", "4e", 0.2882, 0.011, 0.7123], ["O", "4e", 0.3685, 0.0144, 0.3305], ["O", "4e", 0.4866, 0.6382, 0.424]]}}, "values": {"volume_Å3_per_atom": 16.29, "density_g_per_cm3": 4.38, "formation_energy_eV_per_atom": -0.912, "band_gap_eV": 3.88, "least_direct_gap_eV": 3.88, "magnetic_order": "antiferromagnetic", "net_spin_moment_μB_per_formula_unit": 0.0, "largest_atomic_spin_moment_μB": 0.72}, "measured": ["Measured at an unlisted temperature: a = 7.515 Å, b = 10.394 Å, c = 7.257 Å and β = 94.40° (Cao et al., Dalton Transactions, 2015; COD 7035127). The relaxed volume is 15.2% larger. In the measured cell, the relaxed fractional coordinates put the farthest atom 0.30 Å from its measured place."], "notes_on_the_results": {"notes": ["Relaxed CuCd(SeO₃)₂: space group P2_1/c, 40 atoms in the primitive cell, 16.29 Å³ per atom, 4.38 g/cm³", "Neighbours: Cu has 4 O at 1.93 to 1.98 Å [CuO₄, with angles of 89 to 161°]. Cd has 6 O at 2.26 to 2.50 Å. Se1 and Se2 have 3 O at 1.70 to 1.73 Å [SeO₃ trigonal pyramid]. O1 and O3 have 1 Se at 1.70 Å and 1 Cu at 1.93 to 1.95 Å (Se–O–Cu 120 to 127°). O2 and O6 have 1 Se at 1.70 to 1.72 Å and 2 Cd at 2.26 to 2.50 Å. O4 and O5 have 1 Se at 1.72 to 1.73 Å, 1 Cu at 1.96 to 1.98 Å (Se–O–Cu 118 to 124°) and 1 Cd at 2.38 to 2.45 Å. The shortest Cd–Cd distance is 3.68 Å, Cu–Cu 3.72 Å and Cu–Cd 3.75 Å.", "Formation energy: −0.912 eV per atom, from fcc Cu (space group Fm-3m), hcp Cd (space group P6_3/mmc), trigonal Se (space group P3_121) and O₂ molecules.", "Magnetism: undecided, since B3LYP can't rank its best parallel and opposed orders. The results here are for the one that is antiferromagnetic, with no net moment. Spins are parallel out to 3.72 Å, and opposed in 1/3 of the Cu–Cu pairs at 5.15 Å and in none at 7.32 Å. The spins form (100) layers 2.8 to 4.5 Å apart, two up and two down. The moments within atomic spheres, whose radii are about 0.4 of each atom's shortest bond and so grow with it, are Cu ±0.72, O1 ±0.07, O3 ±0.07, O4 ±0.05, O5 ±0.05 μB. r²SCAN searched the magnetic orders from 14 collinear starts, and its best with opposed spins was then relaxed in B3LYP, as were parallel spins. In B3LYP it lies 0.9 meV per Cu below them, give or take 40 on these k-meshes, which is too little to rank them. The order that can't be ranked against this one has a net moment. So that difference isn't given as the energy between orders. In r²SCAN itself, the best order with opposed spins lies 1.2 meV per Cu below parallel spins.", "r²SCAN had relaxed the crystal to 14.30 Å³ per atom.", "Band gap (B3LYP): 3.88 eV, direct. That is in the zone of the magnetic cell, which is twice as large as the crystal's primitive cell and folds its bands. On this structure r²SCAN's gap is 1.78 eV, and its least direct gap is 1.79 eV."]}, "run_times": {"this_calculation": ["The learned potential PET-MAD, first guess at the structure, which DFT may not use (40 atoms): 17 s on 4 vCPUs (AMD EPYC).", "r²SCAN single point, 22 runs (spin-polarised): from 9 s (40 atoms, 12 k-points, light settings) to 96 s (40 atoms, 84 k-points) on 16 vCPUs, summing to 10 min.", "r²SCAN single point, 2 runs (40 atoms): 34 s (8 k-points, spin-polarised) and 58 s (12 k-points, light settings) on 4 vCPUs.", "r²SCAN relaxation (40 atoms, 24 k-points, spin-polarised, 7 steps): 67 s on 16 vCPUs (Intel Xeon).", "B3LYP single point (80 atoms, 2 k-points, spin-polarised): 43 s on 32 vCPUs (AMD EPYC).", "B3LYP single point (40 atoms, 4 k-points, spin-polarised): 82 s on 16 vCPUs (Intel Xeon).", "PBEsol+U single point, 2 runs (80 atoms, 4 k-points, spin-polarised): 13 to 15 s each on 16 vCPUs (AMD EPYC).", "PBEsol+U single point, 2 runs (40 atoms, 4 k-points, spin-polarised): 21 to 23 s each on 4 vCPUs (AMD EPYC).", "PBEsol+U search for the lowest filling of the orbitals (80 atoms, 4 k-points, spin-polarised, light settings): 45 s on 16 vCPUs (AMD EPYC).", "PBEsol+U search for the lowest filling of the orbitals (40 atoms, 4 k-points, spin-polarised, light settings): 5.2 min on 4 vCPUs (AMD EPYC).", "B3LYP single point (80 atoms, 2 k-points, spin-polarised): 11 min on 32 vCPUs (Intel Xeon).", "B3LYP single point (40 atoms, 4 k-points, spin-polarised): 4.1 min on 16 vCPUs (AMD EPYC).", "B3LYP relaxation, 3 runs (spin-polarised): from 64 s (80 atoms, 2 k-points, 2 steps) to 3.7 min (80 atoms, 2 k-points, 9 steps) on 32 vCPUs, summing to 6.4 min.", "B3LYP relaxation (40 atoms, 4 k-points, spin-polarised, 10 steps): 2.4 min on 16 vCPUs (AMD EPYC).", "r²SCAN single point with band energies, 2 runs (80 atoms, 32 k-points, spin-polarised): 1.9 min (bands at 26 k-points) and 3.0 min (bands at 56 k-points) on 16 vCPUs (AMD EPYC).", "B3LYP single point with band energies (80 atoms, 4 k-points, bands at 3 k-points, spin-polarised): 8.4 min on 32 vCPUs (Intel Xeon).", "Together these used 21 vCPU-hours."]}}